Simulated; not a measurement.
{"formula": "AcMgIO6", "space_group": "P312", "property": "orbital make-up of the electronic states", "method": {"name": "r²SCAN, with Löwdin's projections of the states", "program": "our DFT code", "known_error": "In our tests on 61 crystals, our DFT code and VASP agreed within 0.05 eV on a centre and 1 point on a share nine times in ten, but another choice of orbitals often changes a share by 10 to 60% of itself, and typically moves a centre by 0.1 eV, or by 0.3 for an early metal's d and 0.7 for a metal's p."}, "notes": ["Our DFT code projects the states on free atoms' orbitals, made orthogonal by Löwdin's method, and our own script averages over energy, so counts and shares are approximate.", "A shell's centre is the mean energy of the middle 80% of its filled states, over all its element's atoms, and its marks are the means around their 10% and 90% points. Its count includes its share of the bonds, so a formally empty shell has one too.", "What a shell has below the lowest energy that is counted, as in the 2s bands of N, O and F, is left out, so its count can be short.", "Energies are from the valence-band top, and states are counted down to −12 eV. A shell may have gaps between its marks, so its centre is a mean and needn't be a level. Weight in a distant band can pull a mark far out, and the centre too.", "The shares of the highest filled and the lowest empty state are means over any states that are degenerate with them. Those within 0.3 eV can differ, since a flatter band nearby can outweigh that state.", "The d shell of Ac is wide enough to take in part of the neighbours' states, so its weight in the filled states can be too high.", "The f shell of Ac is empty in the free atom, so its count is mixed in from other states, and its weight in the filled states depends much on the projection.", "r²SCAN puts the empty f levels of Ac too low, so their share of the lowest empty states can be too high.", "These states are calculated without spin–orbit coupling, which would split I 5p.", "The remaining notes are on the crystal's structure and ground state.", "The gap in r²SCAN is typically 20 to 30% too narrow, by our tests."], "caution": "Some of these results are doubtful; see the notes after them.", "structure": {"cell": {"a": 5.261, "c": 5.324}, "sites": [["Mg", "1a", 0, 0, 0], ["Ac", "1d", "1/3", "2/3", 0.5], ["I", "1e", "2/3", "1/3", 0], ["O", "6l", 0.3608, 0.055, 0.7974]], "relaxed_in": "r²SCAN", "starting_structure": "a calculated one from the Alexandria database"}, "values": {"filled_shells": {"Ac 6d": {"electrons_per_atom": 1.0, "centre_eV": -2.65, "lower_mark_eV": -6.1, "upper_mark_eV": -0.8}, "Ac 5f": {"electrons_per_atom": 0.4, "centre_eV": -1.97, "lower_mark_eV": -5.4, "upper_mark_eV": -0.3}, "I 5p": {"electrons_per_atom": 1.4, "centre_eV": -5.59, "lower_mark_eV": -5.9, "upper_mark_eV": -5.2}, "O 2p": {"electrons_per_atom": 5.0, "centre_eV": -1.9, "lower_mark_eV": -5.1, "upper_mark_eV": -0.3}}, "shares_within_0.3_eV_of_the_valence_band_top_percent": {"O 2p": 96, "Ac 6d": 1, "Ac 5f": 1, "the rest": 2}, "shares_within_0.3_eV_of_the_conduction_band_bottom_percent": {"O 2p": 41, "Ac 5f": 4, "Ac 6d": 2, "the rest": 53}, "shares_of_the_highest_filled_state_percent": {"O 2p": 96, "Ac 5f": 1, "the rest": 2}, "shares_of_the_lowest_empty_state_percent": {"O 2p": 37, "Ac 5f": 4, "Ac 6d": 1, "the rest": 58}}, "ground_state": {"method": "r²SCAN", "program": "our DFT code", "energy_above_hull_meV_per_atom": 0, "magnetic_order": "none"}, "notes_on_the_results": {"notes": ["The rest of the states lies in shells that aren't named, such as most elements' outer s, or in no orbital, as between the atoms. At the conduction-band bottom it is so large that the named shells are a poor description. Most metals' empty p shells aren't projected on, so their neighbours' counts and shares take in part of that weight."]}, "run_times": {"this_property": ["Our DFT code, r²SCAN single point with density of states (9 atoms, 180 k-points, 1,584-point k-mesh for the density of states): 23 s on 16 vCPUs (Intel Xeon)."]}}